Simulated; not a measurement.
{"formula": "MnGe2F6", "space_group": "C2/c", "property": "effective masses", "method": {"name": "r²SCAN+U without spin–orbit coupling or phonons, as the bare bands' conductivity masses, averaged over each edge's carriers at 300 K", "program": "The DFT code and BoltzTraP2 26.3.1"}, "notes": ["A carrier's mass is the harmonic mean over directions.", "The distance to the next band is the least at one k-point, among the states within 0.1 eV of the edge.", "A density-of-states mass is that of one band with both spins which would hold as many carriers.", "The moments are held in their order, which a real crystal may have lost at 300 K. Another order, even of nearly the same energy, can halve or double a heavy mass.", "These masses can depend strongly on the U, and with the same U two codes differed by a quarter in one of our tests. Real carriers in such a crystal may hop as small polarons, which are left out.", "Coordinates of k are in the reciprocal axes of the conventional cell.", "The remaining notes are on the crystal's structure and ground state.", "In our tests on five chlorides and bromides, the gap in r²SCAN with a U was up to 1.5 eV too narrow. We have tested no fluoride, whose gap may be several eV too narrow.", "r²SCAN+U can choose the wrong magnetic order, or give one to a crystal that really has none."], "caution": "Some of these results are doubtful; see the notes after them.", "values": {"electron_mass_mₑ": 1.4, "electron_masses_by_direction_mₑ": {"at 16° from [101]": 0.86, "along b": 1.6, "at 13° from [10−1]": 2.6}, "electron_density_of_states_mass_mₑ": 0.92, "effective_density_of_conduction_states_at_300_K_per_cm3": 2.2e+19, "conduction_bottom_at": "Γ", "distance_to_the_next_conduction_band_of_its_spin_eV": 0.45, "distance_to_the_conduction_bottom_of_the_other_spin_eV": 0.19, "hole_mass_mₑ": 4.0, "hole_masses_by_direction_mₑ": {"at 20° from [101]": 1.7, "along b": 8.0, "at 8° from [10−1]": 18}, "hole_density_of_states_mass_mₑ": 5.3, "effective_density_of_valence_states_at_300_K_per_cm3": 3.1e+20, "valence_top_at": "near k = (0.08, 1, −0.35)", "distance_to_the_next_valence_band_of_its_spin_eV": 0.0, "distance_to_the_valence_top_of_the_other_spin_eV": 0.58}, "structure": {"cell": {"a": 9.235, "b": 10.943, "c": 5.589, "beta": 107.5}, "sites": [["Mn", "4e", 0, 0.0833, 0.25], ["Ge", "8f", 0.1529, 0.3759, 0.138], ["F", "8f", 0.1189, 0.3574, 0.4438], ["F", "8f", 0.1249, 0.0662, 0.6338], ["F", "8f", 0.1455, 0.2032, 0.1234]], "relaxed_in": "r²SCAN+U (U = 1.7 eV on Mn)", "starting_structure": "a calculated one from the Alexandria database"}, "ground_state": {"method": "r²SCAN+U", "program": "dft", "energy_above_hull_meV_per_atom": 120, "magnetic_order": "ferromagnetic", "kind_of_order_is_decided_in_this_method": false}, "notes_on_the_results": {"notes": ["The remaining notes are on the crystal's structure and ground state.", "Another structure of this formula, one built by analogy with a form of MnGe₂O₆, in space group P2_1/c, lies 70 meV per atom below the crystal.", "The magnetic order is undecided, since the lowest states are too close to rank with confidence.", "The gap depends on the order: in r²SCAN+U and on the same k-points, another state, with opposed spins and no net moment, has a gap that is 0.18 eV wider."], "on_the_method": {"known_error": "We have no test on magnets or on bands as narrow as its holes', whose masses depend strongly on the functional and the U, and whose real carriers often hop as small polarons."}}, "run_times": {"this_property": ["r²SCAN+U single point with band energies, 7 runs (18 atoms, 168 k-points, spin-polarised): from 13 s (bands at 1 k-point) to 58 s (bands at 320 k-points) on 16 vCPUs (AMD EPYC), summing to 4.3 min.", "BoltzTraP2, band interpolation and Boltzmann transport (18 atoms, 8 bands, 647 irreducible k-points): 28 s on 4 vCPUs (Intel Xeon).", "Together these used 71 vCPU-minutes."]}}